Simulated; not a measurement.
{"formula": "La2O3", "space_group": "Ia-3", "property": "a dopant's or impurity's charge states, levels and formation energy", "of": {"defect": "interstitial Na"}, "series": ["Guests between the atoms in La2O3 (Ia-3)", "Na between the atoms in different crystals"], "results": {"r²SCAN": {"method": {"name": "r²SCAN supercell at one k-point, searched from several starting structures in PBEsol, corrected for its size, and set against HSE06's band edges, with the energies of the states that are stable or nearly so from a larger supercell of 160 atoms", "program": "VASP 6.6.1 for the supercells and the alignment of the band edges, and our DFT code for the host's permittivities, gap in HSE06 and competing phases, with our own scripts for the search, the relaxations and the size correction", "known_error": "As it's run here, against 10 measured levels of interstitials (all in Si or Ge), this method was 0.08 eV off on average, or 7% of the gap (18% at worst), where guessing mid-gap is 27% off. Any that it didn't find in the gap (2) count as at its edge. That passed our mark. The tests of the method as it's run here weren't blind: the calculation, and our rules for which values count, were refined after results on those cases had been seen, though nothing was fitted to them. Formation energies were checked only for 8 interstitial 3d metals in Si, and were 0.43 eV (16%) from measured ones on average, and mostly too low.", "formation_energies": "They are VASP's, all raised by 0.05 eV, which is our DFT code's difference from it on single points at a charge of +1, each with its own elements. That is because VASP's PAW files here are lighter."}, "values": {"host_band_gap_in_HSE06_eV": 4.92, "stable_charges": [1, 0], "further_charges_may_be_stable": true, "transition_levels": [{"charges": "+1/0", "above_valence_band_eV": null, "below_conduction_band_eV": null}], "formation_energy_with_fermi_level_at_valence_band_top_eV": {"+1": -2.53, "0": null}, "formation_energy_with_fermi_level_in_mid_gap_eV": -0.07, "growth_for_these_energies": {"favours_the_defect": "most", "chemical_potentials_from_elements_at_0_K_eV": {"Na": 0.0}, "in_equilibrium_with": ["elemental Na"]}}, "bader_charges": {"method": "Bader's partition of r²SCAN's density in our DFT code, on VASP's structures and spins, in units of e. They are usually much smaller than formal charges.", "by_the_cell's_charge": {"+1": {"guest": 0.83, "nearest_neighbours": [{"element": "O", "count": 6, "mean_charge": -1.42, "in_the_perfect_crystal": -1.4}]}}}, "second_code": {"method": "Our DFT code repeated the stable states in r²SCAN as single points on VASP's structures and spins, with its own PAW files and its own energies of the elements. It then searched each for a lower electronic state, with the spin free and the atoms held. The structures, the band edges, any change in a larger supercell and any hydrogen-like estimate are taken from the first calculation, so those aren't checked.", "formation_energy_from_the_elements_in_mid_gap": {"VASP_eV": -0.11, "dft_eV": -0.07, "difference_as_percent": 41.2}, "search_by_charge": {"+1": "It found no state more than 0.05 eV lower."}}}, "HSE06": {"method": {"name": "HSE06 supercell at one k-point, with the atoms relaxed from where r²SCAN left them after a search in PBEsol, and corrected for its size, with r²SCAN's changes of energy in a larger supercell of 160 atoms", "program": "Our DFT code, after the semilocal runs in VASP 6.6.1, with our own scripts for the search, the relaxations and the size correction", "known_error": "As it's run here, against 9 measured levels of interstitials (all in Si or Ge), this method was 0.13 eV off on average, or 12% of the gap (28% at worst), where guessing mid-gap is 26% off. Any that it didn't find in the gap (2) count as at its edge. That missed our pass mark, since it lacked over a fifth of the levels. It gave no value for 1 more. The tests of the method as it's run here weren't blind: the calculation, and our rules for which values count, were refined after results on those cases had been seen, though nothing was fitted to them."}, "values": {"host_band_gap_eV": 4.94, "stable_charges": [1, 0], "transition_levels": [{"charges": "+1/0", "above_valence_band_eV": 4.49, "below_conduction_band_eV": 0.45, "doubt": "One of its states may have a widely spread carrier, so it is less sure"}]}}, "DD-RSH-CAM": {"method": {"name": "DD-RSH-CAM supercell at one k-point, with the atoms relaxed from where r²SCAN left them after a search in PBEsol, and corrected for its size, with r²SCAN's changes of energy in a larger supercell of 160 atoms", "program": "Our DFT code, after the semilocal runs in VASP 6.6.1, with our own scripts for the search, the relaxations and the size correction", "known_error": "As it's run here, against 9 measured levels of interstitials (all in Si or Ge), this method was 0.23 eV off on average, or 20% of the gap (54% at worst), and mostly too high, where guessing mid-gap is 26% off. Any that it didn't find in the gap (2) count as at its edge. That missed our pass mark, since it lacked over a fifth of the levels. It gave no value for 1 more. The tests of the method as it's run here weren't blind: the calculation, and our rules for which values count, were refined after results on those cases had been seen, though nothing was fitted to them."}, "values": {"host_band_gap_eV": 6.22, "stable_charges": [1, 0], "transition_levels": [{"charges": "+1/0", "above_valence_band_eV": 5.41, "below_conduction_band_eV": 0.81, "doubt": "One of its states may have a widely spread carrier, so it is less sure"}]}}}, "agreement": "The functionals r²SCAN, HSE06 and DD-RSH-CAM agree that this defect can turn positive (a donor level), and that it is stable at a charge of +1 and 0. A level counts here however deep it is, and needn't dope the crystal. Further charges may be stable in r²SCAN. The one level that can be compared is (+1/0): HSE06 and DD-RSH-CAM put it 91% and 87% of the way up their gaps, and differ by 4% of the gap. Levels that aren't settled in r²SCAN are left out of this comparison, and may differ more. These results aren't independent: the hybrids start from r²SCAN's structures and spins, or from each other's, and try no other charge, and r²SCAN takes HSE06's band edges.", "formation_energy_from_the_elements_in_mid_gap": {"about": "The guest comes from its element at 0 K, and any atom that it replaces returns to its own, so no compound limits their chemical potentials. The Fermi level is in the middle of HSE06's gap, and each method has its own lowest charge there. The elements have r²SCAN's structures and magnetic orders in each method, but for weak moments and moves worth under 0.05 eV, and any change that r²SCAN found in a larger supercell is added in each. Unless it's noted otherwise, the r²SCAN and rev-vdW-DF2 values are VASP's, shifted by our DFT code's difference from it on single points in r²SCAN. The HSE06 value comes from the same code and supercells as its levels, with no dispersion forces. The rev-vdW-DF2 value comes from single points in VASP on r²SCAN's structures and spins, at each charge within 0.5 eV of the lowest in r²SCAN. HSE06's and rev-vdW-DF2's formation energies haven't been checked against measurements.", "r²SCAN": {"program": "VASP, shifted towards our DFT code", "charge": 1, "energy_eV": -0.07}, "HSE06": {"program": "our DFT code", "charge": 1, "energy_eV": 0.11, "by_charge_with_fermi_level_at_valence_band_top_eV": {"+1": -2.36, "0": 2.14}}, "rev-vdW-DF2": {"program": "VASP, shifted towards our DFT code", "charge": 1, "energy_eV": 0.16}, "agreement": {"on_the_sign": "too near zero to tell", "spread_eV": 0.23, "spread_as_percent_of_the_mean_size": 203}}, "explaining_quantities": {"about": "These are for the first supercell, and the charges that came out stable, except those whose energy is only an estimate. Each functional relaxes from the last one's structure, and stops once it's predicted to gain under 8 meV more (16 in r²SCAN, after its first step), so distances may be a few hundredths of an Å off its own minimum, or still the last one's. One k-point can split bonds that should be equal, by as much as 6% for a soft centre in a narrow gap, and so a splitting of that size doesn't show a real distortion. A guest's move off its site may be false too. Orbitals are Kohn–Sham ones at the supercell's one k-point, which misses the band edges, and count from that functional's own valence-band top with no correction for the cell's charge, so they aren't transition levels. The nearest atoms needn't all be bonded.", "host_band_edges_on_r²SCAN's_structure_with_the_mean_potentials_aligned": {"r²SCAN": {"valence_band_top_eV": 0.0, "conduction_band_bottom_eV": 3.9}, "HSE06": {"valence_band_top_eV": -0.68, "conduction_band_bottom_eV": 4.25}}, "host_static_permittivity_in_r²SCAN_principal_values": [17.3, 17.3, 17.3], "r²SCAN": {"moments_and_shares": "within VASP's atomic spheres", "by_charge": {"+1": {"no_atom_moved_in_this_functional": true, "nearest_atoms_Å": {"O": [2.42, 2.43, 2.43, 2.43, 2.43, 2.43], "La": [2.97, 2.97, 2.97, 2.97, 2.97, 2.97]}, "largest_move_of_a_host_atom_Å": 0.11, "the_cell's_moment_μB": 0, "highest_filled_orbital": {"eV": -0.09, "percent_on_the_guest": 0}, "lowest_empty_orbital": {"eV": 4.1, "percent_on_the_guest": 0}}}}, "HSE06": {"moments_and_shares": "Hirshfeld's and Voronoi's, in our DFT code", "by_charge": {"+1": {"no_atom_moved_in_this_functional": true, "nearest_atoms_Å": {"O": [2.42, 2.43, 2.43, 2.43, 2.43, 2.43], "La": [2.97, 2.97, 2.97, 2.97, 2.98, 2.98]}, "largest_move_of_a_host_atom_Å": 0.11, "the_cell's_moment_μB": 0, "highest_filled_orbital": {"eV": -0.09, "percent_on_the_guest": 0}, "lowest_empty_orbital": {"eV": 5.18, "percent_on_the_guest": 1}}, "0": {"nearest_atoms_Å": {"O": [2.37, 2.41, 2.43, 2.43, 2.44, 2.45], "La": [2.96]}, "largest_move_of_a_host_atom_Å": 0.2, "the_cell's_moment_μB": 1, "moment_on_the_guest_μB": 0.0, "highest_filled_orbital": {"eV": 3.88, "percent_on_the_guest": 0}, "lowest_empty_orbital": {"eV": 5.16, "percent_on_the_guest": 1}}}}, "DD-RSH-CAM": {"moments_and_shares": "Hirshfeld's and Voronoi's, in our DFT code", "by_charge": {"+1": {"nearest_atoms_Å": {"O": [2.42, 2.42, 2.42, 2.43, 2.43, 2.43], "La": [2.97, 2.97, 2.97, 2.97, 2.98, 2.98]}, "largest_move_of_a_host_atom_Å": 0.11, "the_cell's_moment_μB": 0, "highest_filled_orbital": {"eV": -0.08, "percent_on_the_guest": 0}, "lowest_empty_orbital": {"eV": 6.48, "percent_on_the_guest": 1}}, "0": {"nearest_atoms_Å": {"O": [2.36, 2.41, 2.43, 2.43, 2.43, 2.44]}, "largest_move_of_a_host_atom_Å": 0.2, "the_cell's_moment_μB": 1, "moment_on_the_guest_μB": 0.0, "highest_filled_orbital": {"eV": 4.36, "percent_on_the_guest": 0}, "lowest_empty_orbital": {"eV": 6.46, "percent_on_the_guest": 1}}}}}, "structure": {"host": {"relaxed_in": "r²SCAN", "relaxed_by": "our DFT code", "cell": {"a": 11.379}, "sites": [["La", "8a", 0, 0, 0], ["La", "24d", 0.2789, 0, 0.25], ["O", "48e", 0.102, 0.1393, 0.6285]], "starting_structure": "a calculated one from the Materials Project"}, "defect_in_r²SCAN": {"supercell_vectors_Å": [[0.0, 0.0, -11.379], [0.0, 11.379, 0.0], [11.379, 0.0, 0.0]], "the_16_nearest_atoms_from_the_guest_by_charge_Å": {"+1": [["O", 1.38, -1.61, -1.18], ["O", -1.61, -1.18, -1.38], ["O", -1.38, 1.61, 1.18], ["O", 1.18, 1.38, -1.61], ["O", 1.61, 1.19, 1.38], ["O", -1.19, -1.38, 1.62], ["La", -0.33, -2.95, -0.02], ["La", 0.01, -0.33, -2.95], ["La", -0.01, 0.33, 2.95], ["La", 2.96, 0.02, -0.33], ["La", 0.33, 2.96, 0.01], ["La", -2.96, -0.01, 0.33], ["O", 1.38, -4.03, 1.26], ["O", 4.03, -1.25, 1.38], ["O", 1.25, -1.38, 4.03], ["O", -4.03, 1.26, -1.39]]}}}, "notes": {"on all the methods": ["Charges from +1 to −1 were calculated, in a supercell of 80 atoms whose images lie 11.4 Å apart. There, at one mean-value k-point, away from Γ, VASP relaxed 32 defect structures with PBEsol, and then, with r²SCAN, the best at each charge that the defect held. A relaxation stops, often at its first step in the second functional, once it is predicted to gain under 4 meV more in the first or 8 meV in the second (16 after its first step), and that gain is counted. One that runs out of steps may have up to 50 meV left. The size correction (after Kumagai and Oba) uses a static permittivity of 17.3. Of the structures in PBEsol, 24 began from random places, at charges of +1 and 0. Where PBEsol left other forms near the best there, the lowest few were relaxed in r²SCAN too. That stage found no clearly lower state that is counted.", "Much of the conduction-band bottom lies on La, whose 4f levels r²SCAN misplaces, so the defect's levels are less sure than usual.", "Only its likeliest places and some random ones were calculated, so a lower one may have been missed.", "A guest that takes a host atom's site, and leaves that atom between the others, can count as this defect too, but the search often misses such forms. The values aren't compared with those of the two as separate defects, which may cost less.", "Only the nearest neighbours are listed, so longer bonds may be left out.", "Every value leaves out spin–orbit coupling, which in r²SCAN hardly changes the host's gap.", "The host was relaxed with its symmetry kept. On a coarser k-mesh that both codes took, VASP's gap with the supercell's PAW files differs from our DFT code's in HSE06 by +0.018 eV (+0.4%), and in DD-RSH-CAM by −0.001 eV (+0.0%).", "DD-RSH-CAM's share of exact exchange comes from the electronic permittivity in r²SCAN, and wasn't made self-consistent. Fitted to the screening in the random-phase approximation on r²SCAN's bands, its inverse range is 1.35 Å⁻¹.", "The search can still miss a lower structure. In 91 settled defects of a random sample, twelve further random starting structures at each charge that they held lowered the least energy at some Fermi level by over 0.1 eV in 11, in r²SCAN's first supercell. The median of those falls was 0.4 eV (17% of the gap), and the largest 1.9 eV. Counting unstable charges too, 27 of 424 states fell by over 0.1 eV. This record's values include no such further random structures.", "To scale any error here, 0.1 eV is 2% of this crystal's gap in HSE06. The tests and other runs of ours that the methods' notes cite mostly used earlier builds of the programs."], "on r²SCAN": ["Aligned by the mean electrostatic potential, HSE06's valence-band top lies 0.67 eV below r²SCAN's, and its conduction-band bottom 0.35 eV above r²SCAN's, whose gap is 3.90 eV with the supercell's settings. Unless it is said below, a deep level stays put while those edges move, so its depth changes by that edge's shift.", "With r²SCAN, VASP also relaxed the states that are stable or nearly so in a larger supercell, of 160 atoms whose images lie 16.1 Å apart, and corrected them likewise. That changed their energies by 0.00 eV at +1. The results include those changes, while the structures are the first cell's. Any other charge takes the change of the nearest one that was repeated. Counting from the valence-band top, the first cell alone gave (+1/0) not settled.", "The level (+1/0) isn't settled: at a charge of 0, the search for a trapped electron found, as its lowest, one that has at most a quarter of its orbital on any one atom, and whose depth this method can't give. Such a carrier can still be a small polaron that one atom shares with its neighbours. By r²SCAN or r²SCAN+rVV10, with the self-interaction taken out, most that we examined had over two thirds of their orbital on seven atoms. It isn't known whether the defect can turn negative.", "At a charge of +1, it has 6 O at 2.43 Å.", "These further numbers aren't settled. A state at a charge of 0 isn't counted, since a carrier might trap itself more deeply. If it is counted, then by r²SCAN's own states, at +1 and 0, (+1/0) lies 0.53 eV below the conduction-band bottom. At a charge of 0 the search for a trapped electron found one that is bound by 0.65 eV, but only 21% of it lies on its leading atom. The distortion that traps the electron costs 0.90 eV, so that its light would peak at 3.37 eV.", "These numbers aren't settled, and are only for information. With the Fermi level at the valence-band top, the formation energy came out at 2.36 eV or less at a charge of 0. A bound isn't a run's energy, but that of the next charge with a weakly bound carrier added.", "With the Fermi level less than 2.53 eV above the valence-band top its energy is below zero, so it would form until it had pushed the Fermi level back.", "HSE06 often makes so wide a gap too narrow, by a few tenths of an eV or, in the widest, by over 2 eV, so levels may lie further from one edge or both than is given, and one just inside the true gap may be missed. The edges' error also passes into the formation energies of charged states, and of those with a shallow or localised carrier.", "The chemical potentials rest on energies at 0 K in r²SCAN, by our DFT code, of the elements, the host and any competing phases, each relaxed within its symmetry and searched for lower magnetic states in small cells. Those phases were picked from lists of known and predicted crystals by earlier calculations and learned potentials' estimates, so one may have been missed. Unmeasured cells that seem to be only the host with a little of the guest weren't counted."], "on HSE06": ["Our DFT code then relaxed the perfect cell and two of the defect's structures in HSE06, on the same lattice. The perfect cell's atoms moved by up to 0.01 Å, which gained 0.01 eV, and the defect's structures were given the same moves beforehand. The valence-band top and the gap of 4.94 eV are HSE06's by our DFT code for the crystal's own cell, whose atoms were relaxed likewise, but on a k-mesh and with its symmetry kept. That widened the gap by 0.02 eV.", "A carrier that is widely spread in r²SCAN isn't shown to be localised in the hybrid. Such an electron's level is less sure.", "At each structure's end our DFT code searched for a lower electronic state, with the net spin free. The atoms were held in that search, so it can miss a state that is lower only once they have moved. For the states that count it found none more than 0.03 eV lower.", "With r²SCAN, VASP also relaxed the states that are stable or nearly so in a larger supercell, of 160 atoms whose images lie 16.1 Å apart, and corrected them likewise. That changed their energies by 0.00 eV at +1. HSE06 wasn't run in that cell, and its energies at those charges are given the same changes. Any other charge takes the change of the nearest one that was repeated.", "As the Fermi level rises through the gap, the defect's charge goes from +1 to 0. (+1/0) lies 4.49 eV above the valence-band top and 0.45 eV below the conduction-band bottom. No negative state was found to be stable in the gap.", "Counting from the valence-band top, the study from r²SCAN's energies, in HSE06's gap of 4.92 eV on r²SCAN's structure, has (+1/0) not settled.", "At a charge of +1, it has 6 O at 2.43 Å. At a charge of 0, with one unpaired electron and 77% of the atoms' spin on four La, it has 6 O at 2.37 to 2.45 Å.", "The defect's own relaxation in HSE06 gained 0.00 eV at +1 and 0.01 eV at 0. At a charge of 0 the hybrid started from a structure that may spread the electron too far in so polar a crystal, so its level may be deeper.", "The following capture's numbers are only for information, and aren't settled, since a carrier has a wide orbital, which so small a cell confines. At a charge of 0 the defect can capture a hole from the valence-band top, which frees 4.49 eV. The atoms then move, by 3.0 amu^½ Å in mass-weighted distance, and give 0.94 eV to phonons, so the emission peaks at 3.55 eV. Of that relaxation, 0.25 eV is the correction for the cell's size, mostly for the ions' polarisation beyond it. The motion and its forces are only those within the cell. By the forces that set off that motion, the phonons' mean energy is 46 meV, and so the Huang–Rhys factor is 20. That makes the band 0.49 eV wide at half its height in the cold, and 0.58 eV at 300 K. The two states' parabolas cross 3.3 eV up, which is the classical barrier to capture without light. Any error in HSE06's gap passes into these energies.", "HSE06 often makes so wide a gap too narrow, by a few tenths of an eV or, in the widest, by over 2 eV, so levels may lie further from one edge or both than is given, and one just inside the true gap may be missed."], "on DD-RSH-CAM": ["Our DFT code then relaxed the perfect cell and two of the defect's structures in DD-RSH-CAM, on the same lattice. The perfect cell's atoms moved by up to 0.01 Å, which gained 0.02 eV, and the defect's structures were given the same moves beforehand. The valence-band top and the gap of 6.22 eV are DD-RSH-CAM's by our DFT code for the crystal's own cell, whose atoms were relaxed likewise, but on a k-mesh and with its symmetry kept. That widened the gap by 0.03 eV. DD-RSH-CAM's share of exact exchange falls from 100% at short range to 25% at long range, which is the inverse of the crystal's electronic permittivity, and is half way between at 0.4 Å.", "A carrier that is widely spread in r²SCAN isn't shown to be localised in the hybrid. Such an electron's level is less sure.", "At each structure's end our DFT code searched for a lower electronic state, with the net spin free. The atoms were held in that search, so it can miss a state that is lower only once they have moved. For the states that count it found none more than 0.03 eV lower.", "With r²SCAN, VASP also relaxed the states that are stable or nearly so in a larger supercell, of 160 atoms whose images lie 16.1 Å apart, and corrected them likewise. That changed their energies by 0.00 eV at +1. DD-RSH-CAM wasn't run in that cell, and its energies at those charges are given the same changes. Any other charge takes the change of the nearest one that was repeated.", "As the Fermi level rises through the gap, the defect's charge goes from +1 to 0. (+1/0) lies 5.41 eV above the valence-band top and 0.81 eV below the conduction-band bottom. No negative state was found to be stable in the gap.", "Counting from the valence-band top, the study from r²SCAN's energies, in HSE06's gap of 4.9 eV, has (+1/0) not settled.", "At a charge of +1, it has 6 O at 2.42 Å. At a charge of 0, with one unpaired electron and 77% of the atoms' spin on four La, it has 6 O at 2.36 to 2.44 Å.", "The defect's own relaxation in DD-RSH-CAM gained 0.00 eV at +1 and 0.02 eV at 0. At a charge of 0 the hybrid started from a structure that may spread the electron too far in so polar a crystal, so its level may be deeper.", "The following capture's numbers are only for information, and aren't settled, since a carrier has a wide orbital, which so small a cell confines. At a charge of 0 the defect can capture a hole from the valence-band top, which frees 5.41 eV. The atoms then move, by 3.1 amu^½ Å in mass-weighted distance, and give 1.02 eV to phonons, so the emission peaks at 4.39 eV. Of that relaxation, 0.26 eV is the correction for the cell's size, mostly for the ions' polarisation beyond it. The motion and its forces are only those within the cell. By the forces that set off that motion, the phonons' mean energy is 48 meV, and so the Huang–Rhys factor is 21. That makes the band 0.52 eV wide at half its height in the cold, and 0.61 eV at 300 K. The two states' parabolas cross 4.7 eV up, which is the classical barrier to capture without light. Any error in DD-RSH-CAM's gap passes into these energies.", "In our tests on oxides of Zn, Cd or main-group metals, DD-RSH-CAM's gap was usually wider than the measured one, in nine of them by 0.7 eV on average. So this gap may be too wide, and levels may lie nearer one edge or both than is given."]}, "run_times": ["HSE06 single point, with a search for lower states, in our DFT code (80 atoms): 20 s on one H100.", "HSE06 relaxation, with a search for lower states, in our DFT code (80 atoms): 20 s on one H100.", "HSE06 band edges of the host in our DFT code (40 atoms): 65 s on 16 vCPUs (Intel Xeon).", "HSE06 relaxation of the host's own cell in our DFT code (40 atoms): 213 s on 8 vCPUs (Intel Xeon).", "HSE06 band edges of the host in our DFT code (40 atoms): 107 s on 8 vCPUs (AMD EPYC).", "HSE06 relaxation, with a search for lower states, in our DFT code, 2 runs (81 atoms): 1,033 to 1,581 s each on 8 vCPUs (AMD EPYC, Intel Xeon).", "DD-RSH-CAM single point, with a search for lower states, in our DFT code, 2 runs (80 to 81 atoms): 381 to 868 s each on 8 vCPUs (AMD EPYC).", "DD-RSH-CAM relaxation, with a search for lower states, in our DFT code, 3 runs (80 to 81 atoms): 792 to 5,471 s each on 8 vCPUs (AMD EPYC, Intel Xeon).", "DD-RSH-CAM band edges of the host in our DFT code (40 atoms): 56 s on 16 vCPUs (AMD EPYC).", "DD-RSH-CAM relaxation of the host's own cell in our DFT code (40 atoms): 200 s on 8 vCPUs (AMD EPYC).", "DD-RSH-CAM band edges of the host in our DFT code (40 atoms): 292 s on 8 vCPUs (Intel Xeon).", "HSE06 single point, with a search for lower states, in our DFT code (81 atoms): 161 s on 8 vCPUs (AMD EPYC).", "HSE06 single point of a reference in our DFT code (1 atoms): 18 s on 8 vCPUs (AMD EPYC).", "r²SCAN single point, with a search for lower states, in our DFT code, 2 runs (80 to 81 atoms): 110 to 114 s each on 8 vCPUs (AMD EPYC).", "r²SCAN single point of a reference in our DFT code (1 atoms): 4 s on 8 vCPUs (AMD EPYC)."]}